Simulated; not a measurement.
{"molecule": "SnFI", "what": "The cross section and rate for the ionisation of fluoroiodotin by electrons, with its polarisability, in the gas", "formula": "FISn", "about": "Each species is calculated as one molecule in vacuum, in its lowest form found. Molecules are chosen to fill series, and some have never been made.", "series": ["The ions of MFI, in the gas", "The ions of SnIX, in the gas", "The ions of SnFX, in the gas", "The ions of SnFₙI, in the gas", "The ions of SnF₂₋ₙIₙ, in the gas", "The ions of SnFIₙ, in the gas"], "method": {"structure": "The lowest form found of the neutral, a singlet, from starts that the learned potential OrbMol-v2 proposed. It was relaxed in ωB97X-D3(BJ), in PySCF.", "cross_section": "The binary-encounter-Bethe (BEB) model of Kim and Rudd (Phys. Rev. A 50, 3954), a formula with no fitted constant, on the binding and kinetic energies of Hartree–Fock orbitals from PySCF 2.15.1. Those are in def2-TZVP. The level with the largest share (83%) of the orbital that ωB97X-D3(BJ)'s ion lacks is moved to ωB97M-V's vertical ionisation energy, as is any that lies above that, and the others keep Hartree–Fock's energies, which are often too deep. The rates depend strongly on those levels, so they're rougher than the peak. It's the total over all the ions that a collision gives, but leaves out excitation followed by autoionisation. Orbitals of like energies are listed together. Atoms beyond Ne have that basis uncontracted, and SBKJC core potentials, after Huo and Kim (Chem. Phys. Lett. 319, 576). Ionisation from those cores is left out.", "on_G₀W₀'s_levels": "The same sum, on ωB97X-D3(BJ)'s orbitals in that basis, with their binding energies from PySCF's G₀W₀ (density-fitted, by analytic continuation), and with no level moved. Each estimates a band of the photoelectron spectrum, without spin–orbit coupling, though beyond about 20 eV a real band often breaks up into satellites. Levels that DFT puts deeper than 40 eV only keep DFT's energies, and are marked so. A level's make-up is Löwdin's, in the free atoms' orbitals.", "dipole_and_polarisability": "ωB97M-V without its VV10 term, in PySCF, with all electrons in x2c-TZVPPall and diffuse functions. The polarisability is the electronic part alone, from the dipole in small static fields."}, "checks_against_measurements": ["On 13 measured peak cross sections of main-group molecules (etchants, CO2 and halides of Si, Ga, Ge and Sn), BEB on Hartree–Fock's levels is off by a mean of 1.54 Å² (20.6%), and it misses the limits that were set beforehand (20% in values, 50% in their differences, and 85% of those with the right sign). Its mean signed error is -9.8%, and its largest is 3.71 Å². Its differences between related molecules are 38% off, and 10 of the 11 that are clearly not zero have the right sign. On those 13, BEB on G₀W₀'s levels is off by 22.7%, and misses the limits too. On 7 more (alcohols, oxides of nitrogen and C2H2), which are too few to judge, the two are off by 12.5% and 20.6%, or 16.1% and 19.5% with a rough value for SiMe4.", "The rates, and the cross sections away from the peak, aren't checked.", "On 240 measured photoelectron bands up to 20 eV, of 50 small closed-shell molecules with no metal (matched in order), G₀W₀ is off by a mean of 0.24 eV (1.6%) and at most 1.0 eV, which passes the limit of 3% that was set beforehand. On 58 measured first bands of closed shells, many with heavy atoms, G₀W₀ is off by a mean of 0.15 eV (1.3%) and at most 0.5 eV, which passes the limit of 3% that was set beforehand. Radicals' aren't checked.", "On 16 measured polarisabilities (of hydrides, halides, three metallocenes and OsO4), ωB97M-V is off by a mean of 0.31 Å³ (3.6%), which passes the limit of 6% that was set beforehand, as do its trends. It had no case like this one, so this counts as unchecked."], "vertical_ionisation_energy_eV": {"ωB97M-V": 9.56, "PBE0-D3(BJ)": 9.5, "r²SCAN-D4": 9.47, "B2GP-PLYP-D3(BJ)": 9.56, "CCSD(T)": 9.6}, "Hartree–Fock_orbitals_[binding_eV,kinetic_eV,electrons]": [[9.8, 15.2, 2, "moved to the ionisation energy"], [10.4, 13.0, 4], [13.9, 28.1, 2], [16.2, 79.3, 4], [18.2, 56.2, 2], [24.3, 10.0, 2], [40.9, 104.1, 2], [713.8, 1013.5, 2]], "BEB_cross_section_Å²": {"10 eV": 0.0946, "12 eV": 1.13, "15 eV": 2.81, "20 eV": 5.19, "30 eV": 7.99, "50 eV": 9.68, "70 eV": 9.71, "100 eV": 9.07, "200 eV": 6.85, "500 eV": 3.91, "1000 eV": 2.34}, "its_peak": {"eV": 60, "Å²": 9.79}, "BEB_rate_coefficient_for_Maxwellian_electrons_m³_per_s": {"kT = 2 eV": {"value": 5e-16, "with_the_methods'_highest_and_lowest_ionisation_energies": [4.9e-16, 5.1e-16]}, "kT = 3 eV": {"value": 3.5e-15, "with_the_methods'_highest_and_lowest_ionisation_energies": [3.5e-15, 3.6e-15]}, "kT = 5 eV": {"value": 2e-14, "with_the_methods'_highest_and_lowest_ionisation_energies": [1.9e-14, 2e-14]}, "kT = 10 eV": {"value": 8.5e-14, "with_the_methods'_highest_and_lowest_ionisation_energies": [8.5e-14, 8.6e-14]}}, "on_G₀W₀'s_levels": {"G₀W₀_levels_[binding_eV,kinetic_eV,electrons,make-up]": [[9.7, 18.0, 2, "53% I 5p, 21% Sn 5s"], [10.1, 13.3, 2, "92% I 5p"], [10.1, 15.8, 2, "85% I 5p"], [13.1, 46.1, 2, "47% F 2p, 23% I 5p"], [13.9, 76.7, 4, "92% F 2p"], [16.3, 40.3, 2, "43% F 2p, 40% Sn 5s"], [21.0, 10.2, 2, "85% I 5s"], [34.8, 104.7, 2, "91% F 2s"], [672.4, 1012.9, 2, "100% F 1s", "DFT's"]], "BEB_cross_section_Å²": {"10 eV": 0.0509, "12 eV": 1.19, "15 eV": 2.95, "20 eV": 5.51, "30 eV": 8.54, "50 eV": 10.4, "70 eV": 10.4, "100 eV": 9.78, "200 eV": 7.42, "500 eV": 4.23, "1000 eV": 2.54}, "its_peak": {"eV": 60, "Å²": 10.5}, "BEB_rate_coefficient_for_Maxwellian_electrons_m³_per_s": {"kT = 2 eV": 5.2e-16, "kT = 3 eV": 3.7e-15, "kT = 5 eV": 2.1e-14, "kT = 10 eV": 9.1e-14}, "agreement": "Its first level, at 9.73 eV, is within 1% of ωB97M-V's vertical ionisation energy without its spin–orbit shift. Its peak is 7% above that on Hartree–Fock's levels, and its rate at kT = 3 eV is 6% above theirs."}, "in_ωB97M-V": {"dipole_moment_D": 3.09, "mean_polarisability_Å³": 11.5}, "atoms_in_ωB97X-D3(BJ)_Å": "Sn 0.000 0.000 0.000; F -1.730 -0.849 0.223; I 1.054 -1.843 -1.616", "run_times": ["ωB97X-D3(BJ) relaxations of a neutral species, with its vibrations, and its single points in four functionals and with spin–orbit coupling, and its ions at that structure, its Hartree–Fock orbitals and its dipole in small fields, in PySCF (3 atoms): 329 s on 4 vCPUs (AMD EPYC).", "ωB97X-D3(BJ) single points of a neutral and its cation, with the neutral's Hartree–Fock orbitals and G0W0 levels, in PySCF (3 atoms): 34 s on 4 vCPUs (Intel Xeon)."]}